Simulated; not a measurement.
{"formula": "BaNi", "space_group": "P6_3/mmc", "property": "plasma frequency and Fermi velocity", "method": {"name": "r²SCAN+rVV10", "program": "The DFT code and BoltzTraP2 26.3.1", "known_error": "In our tests on 28 metals, its plasma frequencies missed the measured ones by 13% in the median and were mostly too high, most of all in the magnets Fe and FeSn, at 1.7 and 2.6 times the measured."}, "notes": ["BoltzTraP2 interpolated the bands from 480 irreducible k-points. The sums over the Fermi surface are at 300 K, without spin–orbit coupling. The plasma frequency is Drude's, unscreened. All electrons are taken to have one mean free path λ, which isn't calculated. Correlations that make electrons heavier are left out.", "These are the figures of the magnetic order that is given, and can change much with that order."], "caution": "The crystal's structure or ground state is in some doubt; see the notes after the results.", "structure": {"cell": {"a": 4.182, "c": 16.855}, "sites": [["Ba", "4f", "1/3", "2/3", 0.6276], ["Ni", "2b", 0, 0, 0.25], ["Ni", "2c", "1/3", "2/3", 0.25]], "relaxed_in": "r²SCAN+rVV10", "starting_structure": "a calculated one from the Open Quantum Materials Database"}, "values": {"plasma_frequency_eV": 2.19, "rms_fermi_velocity_1e5_m_per_s": 2.97, "resistivity_times_mean_free_path_1e-16_ohm_m2": 34.5, "lowest_plasma_frequency_eV": 1.73, "highest_plasma_frequency_eV": 2.39, "resistivity_times_mean_free_path_along_best_axis_1e-16_ohm_m2": 28.1, "resistivity_times_mean_free_path_along_worst_axis_1e-16_ohm_m2": 63.7}, "ground_state": {"method": "r²SCAN+rVV10", "program": "dft", "energy_above_hull_meV_per_atom": 39, "magnetic_order": "antiferromagnetic", "kind_of_order_is_decided_in_this_method": false}, "notes_on_the_results": {"notes": ["The plasma frequency is 2.39 eV in the ab plane and 1.73 along c, with a root mean square of 2.19. On their own k-mesh, these sums have 0.67 states per eV and atom at the Fermi level.", "The resistivity times λ is 28.1 × 10⁻¹⁶ Ω m² in the ab plane and 63.7 along c, with a harmonic mean of 34.5.", "The remaining notes are on the crystal's structure and ground state.", "The magnetic order is undecided, since the lowest states are too close to rank with confidence. DFT often gives a metal weak moments that the real one lacks, so this one's may not be real."]}, "run_times": {"this_property": ["r²SCAN+rVV10 single point with band energies, 7 runs (8 atoms, 432 k-points, spin-polarised): from 20 s (bands at 32 k-points) to 55 s (bands at 320 k-points) on 16 vCPUs (AMD EPYC), summing to 4.8 min.", "BoltzTraP2, band interpolation and Boltzmann transport, 4 runs (8 atoms): from 5 s (12 bands, 32 irreducible k-points) to 10 s (14 bands, 480 irreducible k-points) on 4 vCPUs (Intel Xeon), summing to 29 s.", "Together these used 79 vCPU-minutes."]}}